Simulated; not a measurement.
{"formula": "Tl2SrCl4", "space_group": "P4_122", "property": "orbital make-up of the electronic states", "method": {"name": "r²SCAN+rVV10, with Löwdin's projections of the states", "program": "our DFT code", "known_error": "In our tests on 61 crystals, our DFT code and VASP agreed within 0.05 eV on a centre and 1 point on a share nine times in ten, but another choice of orbitals often changes a share by 10 to 60% of itself, and typically moves a centre by 0.1 eV, or by 0.3 for an early metal's d and 0.7 for a metal's p."}, "notes": ["Our DFT code projects the states on free atoms' orbitals, made orthogonal by Löwdin's method, and our own script averages over energy, so counts and shares are approximate.", "A shell's centre is the mean energy of the middle 80% of its filled states, over all its element's atoms, and its marks are the means around their 10% and 90% points. Its count includes its share of the bonds, so a formally empty shell has one too.", "Energies are from the valence-band top, and states are counted down to −17 eV. A shell may have gaps between its marks, so its centre is a mean and needn't be a level. Weight in a distant band can pull a mark far out, and the centre too.", "The shares of the highest filled and the lowest empty state are means over any states that are degenerate with them. Those within 0.3 eV can differ, since a flatter band nearby can outweigh that state.", "The rest of the states lies in shells that aren't named, such as most elements' outer s, or in no orbital, as between the atoms. Most metals' empty p shells aren't projected on, so their neighbours' counts and shares take in part of that weight.", "The empty d shell of Sr is projected on for the shares, and not for the counts.", "The d shell of Sr is wide enough to take in part of the neighbours' states, so its weight in the filled states can be too high.", "These states are calculated without spin–orbit coupling, which would split Tl 6p.", "The remaining notes are on the crystal's structure and ground state.", "Without spin–orbit coupling, the gap in r²SCAN+rVV10 of a halide of Tl or Pb is typically about 10% too narrow.", "With spin–orbit coupling a gap in r²SCAN+rVV10 is usually too narrow, so it needn't be nearer the real one than the gap without."], "caution": "The crystal's structure or ground state is in some doubt; see the notes after the results.", "structure": {"cell": {"a": 9.724, "c": 9.539}, "sites": [["Tl", "4a", 0, 0.2256, 0], ["Tl", "4c", 0.2533, 0.2533, 0.375], ["Sr", "4b", 0.5, 0.2417, 0], ["Cl", "8d", 0.0593, 0.279, 0.6849], ["Cl", "8d", 0.2682, 0.4291, 1.0414]], "relaxed_in": "r²SCAN+rVV10", "starting_structure": "a calculated one from the Alexandria database"}, "values": {"filled_shells": {"Tl 6s": {"electrons_per_atom": 1.9, "centre_eV": -3.05, "lower_mark_eV": -4.5, "upper_mark_eV": -0.3}, "Tl 6p": {"electrons_per_atom": 0.7, "centre_eV": null, "lower_mark_eV": null, "upper_mark_eV": -1.4}, "Cl 3p": {"electrons_per_atom": 5.6, "centre_eV": -1.77, "lower_mark_eV": -2.9, "upper_mark_eV": -0.8}}, "shares_within_0.3_eV_of_the_valence_band_top_percent": {"Cl 3p": 66, "Tl 6s": 31, "Sr 4d": 1, "Tl 6p": 1, "the rest": 1}, "shares_within_0.3_eV_of_the_conduction_band_bottom_percent": {"Tl 6p": 77, "Cl 3p": 9, "Sr 4d": 5, "Tl 6s": 1, "the rest": 8}, "shares_of_the_highest_filled_state_percent": {"Cl 3p": 66, "Tl 6s": 33, "Sr 4d": 1, "the rest": 1}, "shares_of_the_lowest_empty_state_percent": {"Tl 6p": 76, "Cl 3p": 10, "Sr 4d": 7, "Tl 6s": 2, "the rest": 5}}, "ground_state": {"method": "r²SCAN+rVV10", "program": "our DFT code", "energy_above_hull_meV_per_atom": 80, "magnetic_order": "none"}, "notes_on_the_results": {"notes": ["Part of Tl 6p lies far down, among the s bands, which pull its lower mark down to −14.0 eV, and can pull its centre too, which comes out at −4.37 eV, so neither is given as a value.", "The remaining notes are on the crystal's structure and ground state.", "The crystal's relaxation moved far from the starting structure."]}, "run_times": {"this_property": ["Our DFT code, r²SCAN+rVV10 single point with density of states, 2 runs (28 atoms, 3×3×3 k-mesh, 6×6×6 k-mesh for the density of states): 2.2 to 2.3 min each on 16 vCPUs (Intel Xeon).", "Of these, the runs added for the analysis of the shells (methods run: r²SCAN+rVV10) used 35 vCPU-minutes.", "Of these, the runs added for the analysis of the band edges (methods run: r²SCAN+rVV10) used 37 vCPU-minutes.", "A calculation may also rest on runs that weren't added for it."]}}